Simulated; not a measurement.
{"material": "amorphous In₀.₅Y₀.₅O₁.₂₉N₀.₁₄ on GaN", "family": "amorphous insulators on GaN and silicon carbide", "design": {"channel": "GaN", "host": "In", "guest": "Y", "share": 0.5, "nitrogen": 0.1}, "what": "one cell of amorphous In₀.₅Y₀.₅O₁.₂₉N₀.₁₄", "formula": "In22Y22N6O57", "method": "Quenched from the melt with the learned potential PET-MAD, which also gave the vibrations, and relaxed with its cell in r²SCAN (our DFT code). The gap with vibrations is from one snapshot, so its difference from the gap at rest is noisy. A gap is at Γ. It passes over one filled level for every 20 anions, and up to as many empty ones that are spread over fewer than ten atoms. The optical permittivity is from r²SCAN in VASP.", "check_against_measurements": {"summary": "Barriers for holes were compared with 18 photoemission values from three groups, mostly of simple oxides on GaN. A change of insulator within one group's values was 0.63 eV off, against 1.03 eV for predicting no change, but among the metal oxides alone it was hardly better than predicting no change. Barriers for electrons failed the same check (1.6 eV off, no better than no change), and oxynitrides, the interface's own dipole and the other properties are unchecked.", "properties": {"barrier for holes": {"bar": "missed, with an error in a change of 0.63 eV, where 0.5 was allowed and predicting no change gives 1.03", "least_change_taken_as_resolved": "0.65 eV"}}, "failed": {"barrier for electrons": "an error in a change of 1.63 eV, against a bar of 0.50 and 1.60 for predicting no change"}}, "known_limit": "Against 12 measured cases on GaN and SiC, ten of this method's conduction edges were within about 0.8 eV, as often high as low. MgO's was about 3 eV too low, and that of an oxide of Al and Ti 1.5 eV too high. So a change in the barrier for electrons between insulators was no better than predicting none.", "caveats": ["By our own rule, a cell is partly crystallised if its cations' strongest Bragg peak is over half a perfect crystal's. Glassy ones have 0.15 to 0.4 of it, and some lie between.", "The hybrid's gaps of these glasses can miss those of real films by about 2 eV either way. Silica's is 9.9 eV against a measured 8.9 (Afanas'ev and Stesmans, 2000), and MgO's barriers on GaN are 2.3 eV for holes and 0.1 for electrons, against a measured 1.2 and 2.8 (Supardan and colleagues, 2019)."], "quench_ps": 13.8, "partly_crystallised": false, "density_g_cm3": 5.561, "optical_permittivity_zz": 4.134, "gap_ev": {"r2scan": 1.952, "hse06": 2.778, "dielectric_dependent_pbe0": 3.433, "dielectric_dependent_pbe0_with_vibrations": 3.333}, "cations": {"In": {"anions_around": 5.0, "median_bond_angstrom": 2.153}, "Y": {"anions_around": 6.045, "median_bond_angstrom": 2.298}}, "largest_force_left_ev_angstrom": 0.045, "structure_from_learned_potential": {"lattice_angstrom": [[11.794, 0.0, 0.0], [0.0, 11.794, 0.0], [0.0, 0.0, 11.794]], "sites_fractional": [["In", 0.9968, 0.3332, 0.0822], ["O", 0.0477, 0.5038, 0.0625], ["O", 0.9573, 0.2604, 0.4468], ["In", 0.8624, 0.8735, 0.4056], ["Y", 0.2136, 0.5177, 0.6504], ["O", 0.0786, 0.3373, 0.2442], ["O", 0.8356, 0.6042, 0.0055], ["Y", 0.9877, 0.2519, 0.7978], ["O", 0.2028, 0.097, 0.5072], ["O", 0.7443, 0.1539, 0.452], ["O", 0.2759, 0.6878, 0.6962], ["O", 0.7448, 0.9025, 0.5325], ["O", 0.6776, 0.8133, 0.0043], ["O", 0.3115, 0.2271, 0.1668], ["Y", 0.5798, 0.8199, 0.4301], ["In", 0.4233, 0.6201, 0.2871], ["Y", 0.9755, 0.6727, 0.148], ["O", 0.4348, 0.2, 0.4597], ["In", 0.7627, 0.308, 0.5491], ["Y", 0.2192, 0.1159, 0.0453], ["O", 0.7136, 0.057, 0.0461], ["In", 0.5799, 0.5652, 0.5979], ["In", 0.0382, 0.9396, 0.1768], ["Y", 0.7102, 0.2399, 0.0755], ["O", 0.8707, 0.6959, 0.5171], ["O", 0.3344, 0.7238, 0.986], ["O", 0.6385, 0.9388, 0.2993], ["Y", 0.8403, 0.0657, 0.6261], ["N", 0.7731, 0.4794, 0.2597], ["O", 0.5902, 0.0582, 0.757], ["O", 0.2915, 0.5252, 0.2001], ["O", 0.8196, 0.7456, 0.2762], ["In", 0.7595, 0.3638, 0.8131], ["In", 0.4864, 0.1785, 0.8195], ["O", 0.3793, 0.0191, 0.3523], ["Y", 0.0025, 0.5688, 0.8876], ["O", 0.5406, 0.6733, 0.1652], ["N", 0.7069, 0.5257, 0.7258], ["O", 0.0838, 0.7095, 0.9849], ["Y", 0.5736, 0.0961, 0.3701], ["In", 0.5278, 0.896, 0.6926], ["O", 0.3406, 0.9428, 0.6726], ["In", 0.8824, 0.1487, 0.3318], ["In", 0.1104, 0.2483, 0.5477], ["Y", 0.6886, 0.9651, 0.8851], ["Y", 0.2644, 0.1693, 0.3338], ["O", 0.4794, 0.874, 0.8693], ["In", 0.4114, 0.3702, 0.4934], ["N", 0.2329, 0.3421, 0.4482], ["O", 0.5092, 0.7424, 0.602], ["Y", 0.6838, 0.5689, 0.1107], ["In", 0.2606, 0.8797, 0.3223], ["In", 0.6345, 0.3891, 0.3258], ["O", 0.0997, 0.7892, 0.2628], ["In", 0.3383, 0.7231, 0.5362], ["O", 0.8583, 0.9638, 0.7885], ["O", 0.1882, 0.0245, 0.2284], ["O", 0.6058, 0.3819, 0.5032], ["O", 0.6188, 0.2777, 0.9002], ["O", 0.4646, 0.4468, 0.3246], ["O", 0.1442, 0.3241, 0.7073], ["O", 0.9685, 0.9017, 0.5547], ["O", 0.4101, 0.5147, 0.5918], ["O", 0.4206, 0.3348, 0.7684], ["N", 0.3981, 0.7705, 0.3696], ["O", 0.1345, 0.8938, 0.7917], ["O", 0.59, 0.4108, 0.0796], ["O", 0.6192, 0.6317, 0.4347], ["O", 0.1828, 0.5096, 0.8499], ["Y", 0.7519, 0.9041, 0.1565], ["O", 0.2236, 0.5962, 0.4605], ["Y", 0.9989, 0.8681, 0.9086], ["Y", 0.518, 0.4399, 0.8974], ["Y", 0.2326, 0.5786, 0.0226], ["O", 0.3371, 0.1557, 0.9102], ["O", 0.535, 0.9774, 0.5271], ["Y", 0.1309, 0.963, 0.6233], ["Y", 0.0684, 0.6962, 0.46], ["O", 0.0167, 0.564, 0.324], ["O", 0.0838, 0.9963, 0.0143], ["O", 0.5945, 0.2372, 0.2408], ["O", 0.0194, 0.1233, 0.6587], ["O", 0.8629, 0.2604, 0.1953], ["O", 0.5807, 0.6043, 0.9398], ["O", 0.3592, 0.4295, 0.9891], ["In", 0.3737, 0.0453, 0.5336], ["In", 0.9285, 0.4012, 0.327], ["O", 0.1096, 0.2524, 0.9625], ["O", 0.9147, 0.8408, 0.0795], ["Y", 0.7306, 0.6756, 0.8614], ["N", 0.8099, 0.2345, 0.7018], ["In", 0.5043, 0.7566, 0.0054], ["O", 0.8604, 0.299, 0.9593], ["In", 0.883, 0.5456, 0.6426], ["In", 0.8404, 0.8151, 0.6597], ["Y", 0.4186, 0.3693, 0.1562], ["In", 0.7858, 0.6065, 0.3872], ["N", 0.898, 0.988, 0.2762], ["O", 0.9303, 0.4335, 0.7799], ["O", 0.8432, 0.457, 0.4915], ["O", 0.195, 0.8396, 0.4909], ["In", 0.1794, 0.4687, 0.3315], ["O", 0.6847, 0.8179, 0.7542], ["O", 0.0505, 0.5862, 0.6151], ["Y", 0.2555, 0.3301, 0.8597], ["Y", 0.2969, 0.8174, 0.8212], ["O", 0.9074, 0.7077, 0.7883]]}, "structure_after_r2scan": {"lattice_angstrom": [[11.864, 0.068, -0.161], [0.068, 11.831, 0.088], [-0.161, 0.088, 11.657]], "sites_fractional": [["In", 0.9982, 0.3319, 0.0842], ["O", 0.0496, 0.5015, 0.0655], ["O", 0.9562, 0.2584, 0.4505], ["In", 0.8613, 0.8708, 0.4049], ["Y", 0.215, 0.5144, 0.6517], ["O", 0.0796, 0.3322, 0.2497], ["O", 0.8358, 0.6043, 0.0093], ["Y", 0.9897, 0.2504, 0.7987], ["O", 0.2018, 0.0985, 0.5067], ["O", 0.7434, 0.1573, 0.4496], ["O", 0.2797, 0.6824, 0.697], ["O", 0.743, 0.9035, 0.5277], ["O", 0.6764, 0.8146, 0.0039], ["O", 0.3104, 0.2285, 0.1663], ["Y", 0.5768, 0.8208, 0.4286], ["In", 0.4233, 0.6187, 0.2862], ["Y", 0.973, 0.6739, 0.1466], ["O", 0.4357, 0.2005, 0.4591], ["In", 0.7678, 0.3088, 0.5504], ["Y", 0.2204, 0.1125, 0.0459], ["O", 0.7124, 0.0598, 0.0448], ["In", 0.583, 0.5652, 0.5974], ["In", 0.0331, 0.9418, 0.1756], ["Y", 0.7101, 0.2419, 0.0746], ["O", 0.8751, 0.701, 0.5118], ["O", 0.3341, 0.7241, 0.9883], ["O", 0.6348, 0.9398, 0.2961], ["Y", 0.8469, 0.0669, 0.6231], ["N", 0.7704, 0.476, 0.2632], ["O", 0.583, 0.0585, 0.7599], ["O", 0.2916, 0.5231, 0.2009], ["O", 0.8205, 0.7436, 0.2705], ["In", 0.761, 0.3633, 0.812], ["In", 0.4837, 0.1817, 0.8191], ["O", 0.3738, 0.0207, 0.3508], ["Y", 0.0025, 0.5656, 0.8898], ["O", 0.5415, 0.671, 0.1671], ["N", 0.7112, 0.5268, 0.7268], ["O", 0.0817, 0.7075, 0.9867], ["Y", 0.5722, 0.0963, 0.3692], ["In", 0.5256, 0.895, 0.6937], ["O", 0.3396, 0.9431, 0.672], ["In", 0.881, 0.1472, 0.3334], ["In", 0.1133, 0.2492, 0.5502], ["Y", 0.6933, 0.9685, 0.8833], ["Y", 0.258, 0.1737, 0.3329], ["O", 0.4768, 0.8702, 0.8681], ["In", 0.4131, 0.3691, 0.4978], ["N", 0.2345, 0.3431, 0.4534], ["O", 0.5106, 0.7414, 0.603], ["Y", 0.6841, 0.5683, 0.1115], ["In", 0.2579, 0.8812, 0.3234], ["In", 0.635, 0.3864, 0.3299], ["O", 0.0953, 0.7906, 0.2638], ["In", 0.3412, 0.7157, 0.535], ["O", 0.8604, 0.9623, 0.7879], ["O", 0.1811, 0.0286, 0.2291], ["O", 0.6082, 0.3819, 0.5089], ["O", 0.6181, 0.2816, 0.8954], ["O", 0.4664, 0.4457, 0.3253], ["O", 0.144, 0.3248, 0.7103], ["O", 0.9652, 0.9089, 0.5577], ["O", 0.4135, 0.5192, 0.5865], ["O", 0.4133, 0.3378, 0.765], ["N", 0.3954, 0.7687, 0.3669], ["O", 0.1357, 0.8899, 0.7897], ["O", 0.5918, 0.4118, 0.0765], ["O", 0.6224, 0.6347, 0.4348], ["O", 0.1807, 0.5095, 0.8525], ["Y", 0.7492, 0.9044, 0.1558], ["O", 0.2227, 0.5941, 0.4592], ["Y", 0.0022, 0.8681, 0.9067], ["Y", 0.5162, 0.4431, 0.8946], ["Y", 0.2333, 0.58, 0.0239], ["O", 0.3401, 0.158, 0.9152], ["O", 0.5333, 0.976, 0.5265], ["Y", 0.1324, 0.9624, 0.6203], ["Y", 0.0707, 0.6948, 0.4557], ["O", 0.0157, 0.5617, 0.3205], ["O", 0.0846, 0.9959, 0.0117], ["O", 0.5897, 0.2394, 0.2386], ["O", 0.0242, 0.1235, 0.6612], ["O", 0.863, 0.2611, 0.1965], ["O", 0.5804, 0.6064, 0.936], ["O", 0.362, 0.4322, 0.9893], ["In", 0.3734, 0.0468, 0.5323], ["In", 0.9287, 0.4001, 0.3286], ["O", 0.11, 0.2508, 0.9653], ["O", 0.9123, 0.8449, 0.0742], ["Y", 0.7301, 0.6776, 0.8619], ["N", 0.8118, 0.2309, 0.7056], ["In", 0.5048, 0.7554, 0.0061], ["O", 0.86, 0.2995, 0.9623], ["In", 0.8864, 0.5488, 0.6448], ["In", 0.839, 0.8172, 0.6583], ["Y", 0.4234, 0.3647, 0.157], ["In", 0.786, 0.6069, 0.3859], ["N", 0.8953, 0.9879, 0.276], ["O", 0.9329, 0.4313, 0.7809], ["O", 0.8465, 0.4587, 0.4947], ["O", 0.1936, 0.8375, 0.4906], ["In", 0.1798, 0.4676, 0.3302], ["O", 0.6862, 0.8223, 0.7536], ["O", 0.0528, 0.5836, 0.6131], ["Y", 0.2552, 0.3306, 0.8661], ["Y", 0.2985, 0.8138, 0.8186], ["O", 0.905, 0.7019, 0.7838]]}, "run_times": ["r²SCAN and HSE06 on the channel's crystal in our DFT code (4 atoms): 11 s on 16 vCPUs (Intel Xeon).", "melt, quench and vibrations of the glass with PET-MAD, 6 runs (107 atoms): 1,765 to 1,894 s each on 4 vCPUs (AMD EPYC).", "r²SCAN relaxation of the glass in our DFT code, 6 runs (107 atoms): 150 to 512 s each on 16 vCPUs (AMD EPYC, Intel Xeon).", "levels of the glass in our DFT code, once with HSE06 and twice with dielectric-dependent PBE0, 6 runs (107 atoms): 291 to 744 s each on 16 vCPUs (AMD EPYC, Intel Xeon).", "melt and quench of the insulator on the channel with PET-MAD, 10 runs (293 atoms): 664 to 1,502 s each on 16 vCPUs (AMD EPYC, Intel Xeon).", "r²SCAN relaxation of the stack in our DFT code, 10 runs (383 atoms): 499 to 1,535 s each on 16 vCPUs (Intel Xeon)."]}